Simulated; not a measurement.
{"formula": "Mg9Si5", "space_group": "R-3c", "property": "plasma frequency and Fermi velocity", "method": {"name": "r²SCAN", "program": "The DFT code and BoltzTraP2 26.3.1", "known_error": "In our tests on 28 metals, its plasma frequencies missed the measured ones by 13% in the median and were mostly too high, most of all in the magnets Fe and FeSn, at 1.7 and 2.6 times the measured."}, "notes": ["BoltzTraP2 interpolated the bands from 2480 irreducible k-points. The sums over the Fermi surface are at 300 K, without spin–orbit coupling. The plasma frequency is Drude's, unscreened. All electrons are taken to have one mean free path λ, which isn't calculated. Correlations that make electrons heavier are left out."], "caution": "Some of these results are doubtful; see the notes after them.", "structure": {"cell": {"a": 7.149, "c": 36.581}, "sites": [["Mg", "18e", 0.2536, 0, 0.25], ["Mg", "36f", 0.0369, 0.2888, 0.1372], ["Si", "6b", 0, 0, 0], ["Si", "12c", 0, 0, 0.0799], ["Si", "12c", 0, 0, 0.1933]], "relaxed_in": "r²SCAN", "starting_structure": "a calculated one from the Materials Project"}, "values": {"plasma_frequency_eV": 0.77, "rms_fermi_velocity_1e5_m_per_s": 3.21, "resistivity_times_mean_free_path_1e-16_ohm_m2": 295, "lowest_plasma_frequency_eV": 0.51, "highest_plasma_frequency_eV": 1.11, "resistivity_times_mean_free_path_along_best_axis_1e-16_ohm_m2": 161, "resistivity_times_mean_free_path_along_worst_axis_1e-16_ohm_m2": 506}, "ground_state": {"method": "r²SCAN", "program": "dft", "energy_above_hull_meV_per_atom": 91, "magnetic_order": "none"}, "notes_on_the_results": {"notes": ["The plasma frequency is 0.51 eV in the ab plane and 1.11 along c, with a root mean square of 0.77. On their own k-mesh, these sums have 0.042 states per eV and atom at the Fermi level.", "The resistivity times λ is 506 × 10⁻¹⁶ Ω m² in the ab plane and 161 along c, with a harmonic mean of 295.", "In this method it has few carriers, whose number rests on a slight overlap of the bands, so these figures are only rough.", "The remaining notes are on the crystal's structure and ground state.", "Another structure of this formula, one from the Materials Project in space group P6_3/m, lies 21 meV per atom below the crystal.", "The ground state's bands, in r²SCAN, touch or overlap only slightly, and that functional can close a real gap."]}, "run_times": {"this_property": ["r²SCAN single point with band energies, 12 runs (28 atoms, 108 k-points): from 20 s (bands at 28 k-points) to 3.6 min (bands at 1,240 k-points) on 16 vCPUs, summing to 17 min.", "BoltzTraP2, band interpolation and Boltzmann transport, 6 runs (28 atoms): from 2 s (5 bands, 28 irreducible k-points) to 33 s (5 bands, 2,480 irreducible k-points) on 4 vCPUs, summing to 50 s.", "Together these used 4.6 vCPU-hours."]}}